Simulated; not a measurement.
{"formula": "SiC", "space_group": "P6_3mc", "property": "a dopant's or impurity's charge states, levels and formation energy", "of": {"defect": "Nb on C's site", "site": ["C", "2a", 0, 0, 0.1874]}, "series": ["Guests on C's site in SiC (P6_3mc)", "Nb on C's site in different crystals"], "results": {"r²SCAN": {"method": {"name": "r²SCAN supercell at one k-point, searched from several starting structures in PBEsol, corrected for its size, and set against HSE06's band edges, with the energies of the states that are stable or nearly so from a larger supercell of 184 atoms", "program": "VASP 6.6.1 for the supercells and the alignment of the band edges, and our DFT code for the host's permittivities, gap in HSE06 and competing phases, with our own scripts for the search, the relaxations and the size correction", "known_error": "As it's run here, against 33 measured levels of 4d and 5d metals on a site (21 in Si or Ge), this method was 0.18 eV off on average, or 14% of the gap (35% at worst), and mostly too high, where guessing mid-gap is 26% off. Any that it didn't find in the gap (5) count as at its edge. That passed our mark. The tests of the method as it's run here weren't blind: the calculation, and our rules for which values count, were refined after results on those cases had been seen, though nothing was fitted to them. Formation energies were checked only for 8 interstitial 3d metals in Si, and were 0.43 eV (16%) from measured ones on average, and mostly too low.", "formation_energies": "They are VASP's, all lowered by 0.04 eV, which is our DFT code's difference from it on single points at a charge of +1, each with its own elements. That is because VASP's PAW files here are lighter."}, "values": {"host_band_gap_in_HSE06_eV": 3.14, "stable_charges": [3, 2, 1, 0, -1], "transition_levels": [{"charges": "+3/+2", "above_valence_band_eV": 0.4, "below_conduction_band_eV": 2.74}, {"charges": "+2/+1", "above_valence_band_eV": 1.42, "below_conduction_band_eV": 1.72}, {"charges": "+1/0", "rests_on": "the carrier's orbital in the distorted cell without it, which avoids self-interaction", "above_valence_band_eV": 2.39, "below_conduction_band_eV": 0.75, "kind": "electron localised at the defect"}, {"charges": "0/-1", "above_valence_band_eV": null, "below_conduction_band_eV": null}], "formation_energy_with_fermi_level_at_valence_band_top_eV": {"+5": 6.48, "+4": 5.71, "+3": 5.5, "+2": 5.9, "+1": 7.32, "0": 9.71, "-1": 12.64, "-2": 16.64}, "formation_energy_with_fermi_level_in_mid_gap_eV": 8.89, "growth_for_these_energies": {"favours_the_defect": "most", "chemical_potentials_from_elements_at_0_K_eV": {"Nb": -1.08, "C": -0.33}, "in_equilibrium_with": ["solid NbSi₂ from the Materials Project", "solid Nb₁₀Si₆C (structure by analogy)"]}, "unpaired_electrons": {"+3": null, "+2": 1, "+1": 0, "0": 1, "-1": 0}, "capture_of_a_carrier": {"charge_before": 2, "captures": "electron", "zero_phonon_line_eV": 1.72, "relaxation_energy_eV": 0.27, "mean_phonon_energy_meV": 77, "huang_rhys_factor": 3.5, "classical_barrier_to_nonradiative_capture_eV": 1.93, "emission_peak_if_radiative_eV": 1.45, "emission_width_at_300_K_eV": 0.36}}, "bader_charges": {"method": "Bader's partition of r²SCAN's density in our DFT code, on VASP's structures and spins, in units of e. They are usually much smaller than formal charges.", "by_the_cell's_charge": {"+3": {"guest": 0.94, "atom_that_it_replaces": -2.89, "nearest_neighbours": [{"element": "Si", "count": 3, "mean_charge": 2.42, "in_the_perfect_crystal": 2.89}, {"element": "C", "count": 3, "mean_charge": -2.78, "in_the_perfect_crystal": -2.89}]}, "+2": {"guest": 0.75, "atom_that_it_replaces": -2.89, "nearest_neighbours": [{"element": "Si", "count": 4, "mean_charge": 2.25, "in_the_perfect_crystal": 2.89}, {"element": "C", "count": 3, "mean_charge": -2.82, "in_the_perfect_crystal": -2.89}]}, "+1": {"guest": 0.47, "atom_that_it_replaces": -2.89, "nearest_neighbours": [{"element": "Si", "count": 4, "mean_charge": 2.2, "in_the_perfect_crystal": 2.89}, {"element": "C", "count": 3, "mean_charge": -2.85, "in_the_perfect_crystal": -2.89}]}, "−1": {"guest": 0.46, "atom_that_it_replaces": -2.89, "nearest_neighbours": [{"element": "Si", "count": 4, "mean_charge": 1.87, "in_the_perfect_crystal": 2.89}, {"element": "C", "count": 3, "mean_charge": -2.86, "in_the_perfect_crystal": -2.89}]}}}, "second_code": {"method": "Our DFT code repeated the stable states in r²SCAN as single points on VASP's structures and spins, with its own PAW files and its own energies of the elements. It then searched each for a lower electronic state, with the spin free and the atoms held. The structures, the band edges, any change in a larger supercell and any hydrogen-like estimate are taken from the first calculation, so those aren't checked. For a localised carrier only the closed shell at its structure was repeated, since its energy is taken from that.", "levels_above_valence_band": {"(+3/+2)": {"VASP_eV": 0.4, "dft_eV": 0.42, "difference_as_percent_of_the_gap": 0.5}, "(+2/+1)": {"VASP_eV": 1.42, "dft_eV": 1.43, "difference_as_percent_of_the_gap": 0.1}, "(+1/0)": {"VASP_eV": 2.39, "dft_eV": 2.4, "difference_as_percent_of_the_gap": 0.3}}, "formation_energy_from_the_elements_in_mid_gap": {"VASP_eV": 8.18, "dft_eV": 8.14, "difference_as_percent": -0.5}, "search_by_charge": {"+3": "It found no state more than 0.05 eV lower.", "+2": "It found no state more than 0.05 eV lower.", "+1": "It found no state more than 0.05 eV lower.", "−1": "It found no state more than 0.05 eV lower."}}, "g0w0": {"method": "Our DFT code ran G₀W₀ from r²SCAN, without spin–orbit coupling, on the host's own cell, with a k-mesh of 6×6×2, and on the defect's closed shells, with the supercell's 96 sites and one k-point. A closed shell's quasiparticle gives the level with the atoms held, and our own code corrects that for the cell's size, taking its charge as a point. VASP's energy of the relaxation that follows is added where an electron leaves, and subtracted where one arrives. A level that takes several electrons at once is the mean of its steps. These levels weren't converged in the cell's size or checked against measurements, and a d or f level can depend strongly on the functional from which G₀W₀ starts.", "host's_gap_eV": 3.47, "levels": {"(+2/+1)": {"r²SCAN's_level_as_percent_of_HSE06's_gap": 45, "G₀W₀'s_level_above_its_valence_band_eV": 1.44, "as_percent_of_its_gap": 41, "steps": [{"from_charge": 1, "to_charge": 2, "G₀W₀'s_level_with_the_atoms_held_eV": 1.08, "r²SCAN's_relaxation_energy_eV": 0.28, "change_in_a_larger_supercell_eV": 0.07}]}}}}, "HSE06": {"method": {"name": "HSE06 supercell at one k-point, with the atoms relaxed from where r²SCAN left them after a search in PBEsol, and corrected for its size, with r²SCAN's changes of energy in a larger supercell of 184 atoms", "program": "Our DFT code, after the semilocal runs in VASP 6.6.1, with our own scripts for the search, the relaxations and the size correction", "known_error": "As it's run here, against 33 measured levels of 4d and 5d metals on a site (21 in Si or Ge), this method was 0.12 eV off on average, or 10% of the gap (32% at worst), and mostly too high, where guessing mid-gap is 26% off. Any that it didn't find in the gap (6) count as at its edge. That passed our mark. The tests of the method as it's run here weren't blind: the calculation, and our rules for which values count, were refined after results on those cases had been seen, though nothing was fitted to them."}, "values": {"host_band_gap_eV": 3.14, "stable_charges": [3, 2, 1, 0, -1], "transition_levels": [{"charges": "+3/+2", "above_valence_band_eV": 0.26, "below_conduction_band_eV": 2.88}, {"charges": "+2/+1", "above_valence_band_eV": 1.32, "below_conduction_band_eV": 1.82}, {"charges": "+1/0", "above_valence_band_eV": 2.49, "below_conduction_band_eV": 0.65}, {"charges": "0/-1", "above_valence_band_eV": 2.64, "below_conduction_band_eV": 0.5}], "capture_of_a_carrier": {"charge_before": 2, "captures": "electron", "zero_phonon_line_eV": 1.82, "relaxation_energy_eV": 0.28, "mean_phonon_energy_meV": 81, "huang_rhys_factor": 3.5, "classical_barrier_to_nonradiative_capture_eV": 2.09, "emission_peak_if_radiative_eV": 1.54, "emission_width_at_300_K_eV": 0.37}}}, "DD-RSH-CAM": {"method": {"name": "DD-RSH-CAM supercell at one k-point, with the atoms relaxed from where r²SCAN left them after a search in PBEsol, and corrected for its size, with r²SCAN's changes of energy in a larger supercell of 184 atoms", "program": "Our DFT code, after the semilocal runs in VASP 6.6.1, with our own scripts for the search, the relaxations and the size correction", "known_error": "As it's run here, against 31 measured levels of 4d and 5d metals on a site (21 in Si or Ge), this method was 0.17 eV off on average, or 13% of the gap (32% at worst), and mostly too high, where guessing mid-gap is 25% off. Any that it didn't find in the gap (6) count as at its edge. That passed our mark. It gave no value for 2 more. The tests of the method as it's run here weren't blind: the calculation, and our rules for which values count, were refined after results on those cases had been seen, though nothing was fitted to them."}, "values": {"host_band_gap_eV": 3.34, "stable_charges": [3, 2, 1, 0, -1], "transition_levels": [{"charges": "+3/+2", "above_valence_band_eV": 0.41, "below_conduction_band_eV": 2.93}, {"charges": "+2/+1", "above_valence_band_eV": 1.43, "below_conduction_band_eV": 1.9}, {"charges": "+1/0", "above_valence_band_eV": 2.63, "below_conduction_band_eV": 0.7}, {"charges": "0/-1", "above_valence_band_eV": 2.75, "below_conduction_band_eV": 0.58}], "capture_of_a_carrier": {"charge_before": 2, "captures": "electron", "zero_phonon_line_eV": 1.9, "relaxation_energy_eV": 0.28, "mean_phonon_energy_meV": 80, "huang_rhys_factor": 3.5, "classical_barrier_to_nonradiative_capture_eV": 2.35, "emission_peak_if_radiative_eV": 1.62, "emission_width_at_300_K_eV": 0.37}}}}, "agreement": "The functionals r²SCAN, HSE06 and DD-RSH-CAM agree that this defect can turn positive (a donor level) or negative (an acceptor level), and that it is stable at a charge of +3, +2, +1, 0 and −1. A level counts here however deep it is, and needn't dope the crystal. Of the levels that can be compared, (+3/+2) differs most: r²SCAN, HSE06 and DD-RSH-CAM put it 13%, 8% and 12% of the way up their gaps, and differ by 5% of the gap. Levels that aren't settled in r²SCAN are left out of this comparison, and may differ more. These results aren't independent: the hybrids start from r²SCAN's structures and spins, or from each other's, and try no other charge, and r²SCAN takes HSE06's band edges.", "formation_energy_from_the_elements_in_mid_gap": {"about": "The guest comes from its element at 0 K, and any atom that it replaces returns to its own, so no compound limits their chemical potentials. The Fermi level is in the middle of HSE06's gap, and each method has its own lowest charge there. The elements have r²SCAN's structures and magnetic orders in each method, but for weak moments and moves worth under 0.05 eV, and any change that r²SCAN found in a larger supercell is added in each. Unless it's noted otherwise, the r²SCAN and rev-vdW-DF2 values are VASP's, shifted by our DFT code's difference from it on single points in r²SCAN. The HSE06 value comes from the same code and supercells as its levels, with no dispersion forces. The rev-vdW-DF2 value comes from single points in VASP on r²SCAN's structures and spins, at each charge within 0.5 eV of the lowest in r²SCAN. HSE06's and rev-vdW-DF2's formation energies haven't been checked against measurements. HSE06's value rests on elemental Nb, and a hybrid is poorly suited to a metal with partly filled d bands.", "r²SCAN": {"program": "VASP, shifted towards our DFT code", "charge": 1, "energy_eV": 8.14}, "HSE06": {"program": "our DFT code", "charge": 1, "energy_eV": 7.9, "by_charge_with_fermi_level_at_valence_band_top_eV": {"+3": 4.75, "+2": 5.01, "+1": 6.33, "0": 8.82, "−1": 11.46}}, "rev-vdW-DF2": {"program": "VASP, shifted towards our DFT code", "charge": 1, "energy_eV": 7.97}, "agreement": {"on_the_sign": "they agree", "spread_eV": 0.24, "spread_as_percent_of_the_mean_size": 3}}, "explaining_quantities": {"about": "These are for the first supercell, and the charges that came out stable, except those whose energy is only an estimate. Each functional relaxes from the last one's structure, and stops once it's predicted to gain under 8 meV more (16 in r²SCAN, after its first step), so distances may be a few hundredths of an Å off its own minimum, or still the last one's. One k-point can split bonds that should be equal, by as much as 6% for a soft centre in a narrow gap, and so a splitting of that size doesn't show a real distortion. A guest's move off its site may be false too. Orbitals are Kohn–Sham ones at the supercell's one k-point, which misses the band edges, and count from that functional's own valence-band top with no correction for the cell's charge, so they aren't transition levels. The nearest atoms needn't all be bonded.", "host_band_edges_on_r²SCAN's_structure_with_the_mean_potentials_aligned": {"r²SCAN": {"valence_band_top_eV": 0.0, "conduction_band_bottom_eV": 2.61}, "HSE06": {"valence_band_top_eV": -0.48, "conduction_band_bottom_eV": 2.66}}, "host_static_permittivity_in_r²SCAN_principal_values": [9.8, 9.8, 10.4], "r²SCAN": {"moments_and_shares": "within VASP's atomic spheres", "nearest_atoms_of_the_replaced_atom_Å": {"Si": [1.89, 1.89, 1.89, 1.89]}, "by_charge": {"+3": {"is_settled": false, "nearest_atoms_Å": {"C": [2.23, 2.47, 2.47], "Si": [2.37, 2.38, 2.39]}, "guest_off_its_site_Å": 1.03, "largest_move_of_a_host_atom_Å": 1.1, "the_cell's_moment_μB": 2, "moment_on_the_guest_μB": 1.05, "highest_filled_orbital": {"eV": 0.06, "percent_on_the_guest": 41}, "lowest_empty_orbital": {"eV": 0.87, "percent_on_the_guest": 54}}, "+2": {"nearest_atoms_Å": {"C": [2.29, 2.56, 2.57, 2.84, 2.84], "Si": [2.35, 2.35, 2.35, 2.67, 2.86, 2.86]}, "guest_off_its_site_Å": 0.96, "largest_move_of_a_host_atom_Å": 1.09, "the_cell's_moment_μB": 1, "moment_on_the_guest_μB": 0.6, "highest_filled_orbital": {"eV": 0.36, "percent_on_the_guest": 54}, "lowest_empty_orbital": {"eV": 1.54, "percent_on_the_guest": 72}}, "+1": {"nearest_atoms_Å": {"C": [2.29, 2.58, 2.58, 2.86, 2.87], "Si": [2.3, 2.31, 2.31, 2.65, 2.84, 2.84]}, "guest_off_its_site_Å": 0.97, "largest_move_of_a_host_atom_Å": 1.03, "the_cell's_moment_μB": 0, "highest_filled_orbital": {"eV": 1.16, "percent_on_the_guest": 71}, "lowest_empty_orbital": {"eV": 2.77, "percent_on_the_guest": 1}}, "0": {"nearest_atoms_Å": {"Si": [2.25, 2.25, 2.27, 2.65, 2.76], "C": [2.35, 2.36, 2.42]}, "guest_off_its_site_Å": 0.99, "largest_move_of_a_host_atom_Å": 0.49, "percent_of_the_trapped_carrier_on_the_guest": 59}, "-1": {"nearest_atoms_Å": {"C": [2.26, 2.58, 2.6], "Si": [2.29, 2.31, 2.32, 2.65, 2.82]}, "guest_off_its_site_Å": 0.99, "largest_move_of_a_host_atom_Å": 1.03, "the_cell's_moment_μB": 0, "highest_filled_orbital": {"eV": 1.86, "percent_on_the_guest": 22}, "lowest_empty_orbital": {"eV": 2.86, "percent_on_the_guest": 12}}}}, "HSE06": {"moments_and_shares": "Hirshfeld's and Voronoi's, in our DFT code", "nearest_atoms_of_the_replaced_atom_Å": {"Si": [1.89, 1.89, 1.89, 1.89]}, "by_charge": {"+3": {"nearest_atoms_Å": {"C": [2.23, 2.44, 2.45], "Si": [2.35, 2.35, 2.42]}, "guest_off_its_site_Å": 1.03, "largest_move_of_a_host_atom_Å": 1.1, "the_cell's_moment_μB": 2, "moment_on_the_guest_μB": 1.13, "highest_filled_orbital": {"eV": 0.06, "percent_on_the_guest": 26}, "lowest_empty_orbital": {"eV": 1.51, "percent_on_the_guest": 35}}, "+2": {"nearest_atoms_Å": {"C": [2.28, 2.53, 2.53, 2.84, 2.84], "Si": [2.34, 2.34, 2.37, 2.66, 2.85, 2.85]}, "guest_off_its_site_Å": 0.96, "largest_move_of_a_host_atom_Å": 1.09, "the_cell's_moment_μB": 1, "moment_on_the_guest_μB": 0.63, "highest_filled_orbital": {"eV": 0.41, "percent_on_the_guest": 35}, "lowest_empty_orbital": {"eV": 2.25, "percent_on_the_guest": 42}}, "+1": {"nearest_atoms_Å": {"C": [2.28, 2.56, 2.56], "Si": [2.3, 2.31, 2.31, 2.64, 2.83, 2.83]}, "guest_off_its_site_Å": 0.97, "largest_move_of_a_host_atom_Å": 1.03, "the_cell's_moment_μB": 0, "highest_filled_orbital": {"eV": 1.2, "percent_on_the_guest": 46}, "lowest_empty_orbital": {"eV": 3.3, "percent_on_the_guest": 0}}, "0": {"nearest_atoms_Å": {"Si": [2.25, 2.26, 2.26, 2.66, 2.75], "C": [2.33, 2.34, 2.4]}, "guest_off_its_site_Å": 1.02, "largest_move_of_a_host_atom_Å": 0.49, "the_cell's_moment_μB": 1, "moment_on_the_guest_μB": 0.42, "highest_filled_orbital": {"eV": 2.0, "percent_on_the_guest": 34}, "lowest_empty_orbital": {"eV": 3.25, "percent_on_the_guest": 22}}, "-1": {"nearest_atoms_Å": {"C": [2.25, 2.56, 2.57], "Si": [2.3, 2.31, 2.31, 2.63, 2.81]}, "guest_off_its_site_Å": 1.0, "largest_move_of_a_host_atom_Å": 1.05, "the_cell's_moment_μB": 0, "highest_filled_orbital": {"eV": 2.01, "percent_on_the_guest": 10}, "lowest_empty_orbital": {"eV": 3.41, "percent_on_the_guest": 2}}}}, "DD-RSH-CAM": {"moments_and_shares": "Hirshfeld's and Voronoi's, in our DFT code", "nearest_atoms_of_the_replaced_atom_Å": {"Si": [1.89, 1.89, 1.89, 1.89]}, "by_charge": {"+3": {"nearest_atoms_Å": {"C": [2.23, 2.44, 2.45], "Si": [2.35, 2.35, 2.41]}, "guest_off_its_site_Å": 1.04, "largest_move_of_a_host_atom_Å": 1.1, "the_cell's_moment_μB": 2, "moment_on_the_guest_μB": 1.15, "highest_filled_orbital": {"eV": 0.07, "percent_on_the_guest": 26}, "lowest_empty_orbital": {"eV": 1.79, "percent_on_the_guest": 34}}, "+2": {"nearest_atoms_Å": {"C": [2.28, 2.53, 2.53, 2.84, 2.85], "Si": [2.34, 2.34, 2.37, 2.66, 2.85, 2.85]}, "guest_off_its_site_Å": 0.96, "largest_move_of_a_host_atom_Å": 1.09, "the_cell's_moment_μB": 1, "moment_on_the_guest_μB": 0.64, "highest_filled_orbital": {"eV": 0.41, "percent_on_the_guest": 35}, "lowest_empty_orbital": {"eV": 2.51, "percent_on_the_guest": 41}}, "+1": {"nearest_atoms_Å": {"C": [2.28, 2.56, 2.56], "Si": [2.3, 2.31, 2.31, 2.65, 2.83, 2.83]}, "guest_off_its_site_Å": 0.97, "largest_move_of_a_host_atom_Å": 1.03, "the_cell's_moment_μB": 0, "highest_filled_orbital": {"eV": 1.16, "percent_on_the_guest": 46}, "lowest_empty_orbital": {"eV": 3.52, "percent_on_the_guest": 0}}, "0": {"nearest_atoms_Å": {"Si": [2.25, 2.26, 2.26, 2.67, 2.75], "C": [2.33, 2.34, 2.39]}, "guest_off_its_site_Å": 1.02, "largest_move_of_a_host_atom_Å": 0.49, "the_cell's_moment_μB": 1, "moment_on_the_guest_μB": 0.41, "highest_filled_orbital": {"eV": 2.0, "percent_on_the_guest": 33}, "lowest_empty_orbital": {"eV": 3.5, "percent_on_the_guest": 20}}, "-1": {"nearest_atoms_Å": {"C": [2.25, 2.55, 2.57], "Si": [2.3, 2.3, 2.31, 2.63, 2.8]}, "guest_off_its_site_Å": 1.0, "largest_move_of_a_host_atom_Å": 1.05, "the_cell's_moment_μB": 0, "highest_filled_orbital": {"eV": 2.0, "percent_on_the_guest": 10}, "lowest_empty_orbital": {"eV": 3.62, "percent_on_the_guest": 2}}}}}, "structure": {"host": {"relaxed_in": "r²SCAN", "relaxed_by": "our DFT code", "cell": {"a": 3.078, "c": 10.077}, "sites": [["Si", "2a", 0, 0, 0], ["Si", "2b", "1/3", "2/3", 0.2501], ["C", "2a", 0, 0, 0.1874], ["C", "2b", "1/3", "2/3", 0.4381]], "starting_structure": "a calculated one from the Alexandria database"}, "defect_in_r²SCAN": {"supercell_vectors_Å": [[0.0, 0.0, 10.077], [9.233, 5.331, 0.0], [0.0, 10.662, 0.0]], "the_16_nearest_atoms_from_the_guest_by_charge_Å": {"+3, not settled": [["C", 0.0, -1.13, -1.93], ["Si", -1.78, -0.1, 1.55], ["Si", 1.79, -0.1, 1.56], ["Si", 0.0, 0.76, -2.27], ["C", 1.49, -1.83, 0.69], ["C", -1.5, -1.84, 0.69], ["Si", 1.59, -1.96, -1.23], ["Si", 0.0, 2.44, 1.38], ["Si", -1.59, -1.96, -1.23], ["C", -1.56, 1.61, -1.8], ["C", 1.56, 1.61, -1.8], ["Si", 0.0, -2.81, 1.37], ["C", 3.18, 0.77, 0.74], ["C", -3.18, 0.77, 0.74], ["Si", -3.11, 0.71, -1.15], ["Si", 3.11, 0.72, -1.16]], "+2": [["C", 1.07, 0.62, -1.94], ["Si", -0.69, 1.62, 1.55], ["Si", 1.06, -1.4, 1.55], ["Si", -0.56, -0.32, -2.26], ["C", 2.45, -0.33, 0.69], ["C", 0.94, 2.28, 0.69], ["Si", -2.01, -1.16, 1.32], ["C", -0.53, -2.11, -1.82], ["C", -2.1, 0.6, -1.82], ["Si", 2.57, -0.34, -1.22], ["Si", 0.99, 2.39, -1.22], ["Si", 2.51, 1.45, 1.36], ["C", 1.0, -3.07, 0.73], ["C", -2.16, 2.41, 0.73], ["Si", 1.01, -2.99, -1.16], ["Si", -2.08, 2.37, -1.16]], "+1": [["C", 1.07, 0.61, -1.94], ["Si", -0.57, -0.33, -2.2], ["Si", -0.7, 1.6, 1.51], ["Si", 1.04, -1.41, 1.51], ["C", 0.95, 2.29, 0.7], ["C", 2.46, -0.33, 0.7], ["Si", -2.0, -1.16, 1.31], ["Si", 0.98, 2.38, -1.2], ["Si", 2.55, -0.35, -1.2], ["C", -2.12, 0.6, -1.83], ["C", -0.54, -2.14, -1.83], ["Si", 2.5, 1.44, 1.36], ["C", -2.18, 2.42, 0.74], ["C", 1.01, -3.11, 0.74], ["Si", -2.09, 2.36, -1.14], ["Si", 1.01, -2.99, -1.14]], "0": [["Si", -1.03, -0.43, -1.95], ["Si", 0.97, -1.56, 1.3], ["Si", -0.96, 1.66, 1.21], ["C", 0.71, 0.51, -2.18], ["C", 2.29, -0.4, 0.41], ["C", 0.71, 2.28, 0.39], ["Si", -2.19, -1.17, 0.93], ["Si", 2.27, -0.41, -1.53], ["Si", 0.69, 2.3, -1.52], ["Si", 2.26, 1.39, 1.06], ["C", -0.85, -2.24, -2.22], ["C", 0.75, -3.16, 0.39], ["C", -2.51, 0.56, -2.27], ["C", -2.45, 2.38, 0.39], ["C", 0.78, -1.33, 3.09], ["C", -0.85, 1.46, 3.03]], "-1": [["C", 1.16, -1.94, 0.03], ["Si", 1.97, -0.47, 1.05], ["Si", -0.43, 1.07, -2.0], ["Si", -2.17, 0.04, 0.82], ["C", -0.4, -0.86, -2.4], ["C", -1.92, -1.75, 0.09], ["Si", -0.4, 2.54, 0.64], ["Si", 1.16, -1.8, -1.84], ["Si", -0.4, -2.71, 0.73], ["C", 2.67, 0.94, -0.01], ["C", 1.11, -0.03, 2.64], ["Si", -1.95, -1.74, -1.8], ["Si", -0.45, 0.89, 3.18], ["Si", 2.63, 0.91, -1.85], ["C", 1.16, 1.86, -2.56], ["C", -2.04, -0.01, 2.69]]}}}, "notes": {"on all the methods": ["Charges from +5 to −3 were calculated, in a supercell of 96 atoms whose images lie 10.1 Å apart. There, at one mean-value k-point, away from Γ, VASP relaxed 203 defect structures with PBEsol, and then, with r²SCAN, the best at each charge that the defect held. A relaxation stops, often at its first step in the second functional, once it is predicted to gain under 4 meV more in the first or 8 meV in the second (16 after its first step), and that gain is counted. One that runs out of steps may have up to 50 meV left. The size correction (after Kumagai and Oba) uses a static permittivity of 9.8 to 10.4 by axis. Of the structures in PBEsol, 72 began from random distortions on the reported site, at charges of +4, +3, +2, +1, 0 and −1. Where PBEsol left other forms near the best there, the lowest few were relaxed in r²SCAN too. Last, eleven in PBEsol began from the best structure of a nearby charge. That stage, with its finds carried to nearby charges, lowered the first supercell's own state by 0.35 eV at +3, 0.64 eV at +2 and 0.15 eV at +1. Each of two sites of C had its own search through the charges. The numbers here are for the site C1, on which the defect costs least in r²SCAN, to within 0.05 eV, at a charge of 0.", "The levels on the other site are only for information, and are from r²SCAN's energies in the first supercell, counted from HSE06's valence-band top. On C2 it costs 0.41 eV more in mid-gap, and has (+3/+2) at 0.65 eV; (+2/+1) at 1.57 eV; (+1/0) at 2.19 eV; (0/−1) at 2.78 eV.", "Only the nearest neighbours are listed, so longer bonds may be left out.", "An element's sites are numbered in the order in which the structure lists them.", "Every value leaves out spin–orbit coupling, which in r²SCAN hardly changes the host's gap.", "The host was relaxed with its symmetry kept. On a coarser k-mesh that both codes took, VASP's gap with the supercell's PAW files differs from our DFT code's in HSE06 by +0.004 eV (+0.1%), and in DD-RSH-CAM by +0.027 eV (+0.8%).", "DD-RSH-CAM's share of exact exchange comes from the electronic permittivity in r²SCAN, and wasn't made self-consistent. Fitted to the screening in the random-phase approximation on r²SCAN's bands, its inverse range is 1.45 Å⁻¹.", "The search can still miss a lower structure. In 91 settled defects of a random sample, twelve further random starting structures at each charge that they held lowered the least energy at some Fermi level by over 0.1 eV in 11, in r²SCAN's first supercell. The median of those falls was 0.4 eV (17% of the gap), and the largest 1.9 eV. Counting unstable charges too, 27 of 424 states fell by over 0.1 eV. This record's values include no such further random structures.", "At a charge of +3 and +1, the stage with random starts replaced the search's earlier state, for a gain of under 0.5 eV. That earlier state didn't go on to any larger supercell or hybrid, where it could be the lower. ", "To scale any error here, 0.1 eV is 3.2% of this crystal's gap in HSE06. The tests and other runs of ours that the methods' notes cite mostly used earlier builds of the programs."], "on r²SCAN": ["Aligned by the mean electrostatic potential, HSE06's valence-band top lies 0.48 eV below r²SCAN's, and its conduction-band bottom 0.05 eV above r²SCAN's, whose gap is 2.61 eV with the supercell's settings. Unless it is said below, a deep level stays put while those edges move, so its depth changes by that edge's shift.", "With r²SCAN, VASP also relaxed the states that are stable or nearly so in a larger supercell, of 184 atoms whose images lie 13.0 Å apart, and corrected them likewise. That changed their energies by −0.15 eV at +4, −0.11 eV at +3, −0.01 eV at +2, +0.06 eV at +1, −0.02 eV at 0, 0.00 eV at 0 with the electron trapped and −0.07 eV at −1. The results include those changes, while the structures and the relaxation that follows a capture are the first cell's. Any other charge takes the change of the nearest one that was repeated without a trapped carrier. Counting from the valence-band top, the first cell alone gave (+3/+2) at 0.30 eV; (+2/+1) at 1.35 eV; (+1/0) at 2.46 eV; (0/−1) unsettled at 2.99 eV. A still larger cell might move (+3/+2) by up to as much again, either way.", "At the level (+1/0) the electron is localised on a single Nb (one with 5 C neighbours). Its energy is taken from the orbital that it fills, in the distorted cell with that orbital empty, since r²SCAN would spread it out, and moves with the conduction-band bottom from r²SCAN to HSE06. The level (0/−1) isn't settled, since if the localised electron comes out too deep, it comes out too near the conduction band. The crossing (+1/−1) doesn't depend on that, and lies 2.66 eV above the valence-band top.", "At a charge of +1, it has 3 C at 2.29 to 2.58 Å and 4 Si at 2.30 to 2.65 Å, where C had 4 Si at 1.89 Å, and lies 1.0 Å off the site, and one Si atom has moved 1.0 Å away from the defect's site. At a charge of +2, with one unpaired electron and 80% of the atoms' spin on one Nb, it has 3 C at 2.29 to 2.57 Å and 4 Si at 2.35 to 2.67 Å, where C had 4 Si at 1.89 Å, and lies 1.0 Å off the site, and one Si atom has moved 1.1 Å away from the defect's site. At a charge of −1, it has 3 C at 2.26 to 2.60 Å and 4 Si at 2.29 to 2.65 Å, where C had 4 Si at 1.89 Å, and lies 1.0 Å off the site, and one Si atom has moved 1.0 Å away from the defect's site. At a charge of +3, with two unpaired electrons and 75% of the atoms' spin on one Nb, it has 3 C at 2.23 to 2.47 Å and 3 Si at 2.37 to 2.39 Å, where C had 4 Si at 1.89 Å (of which 1 Si is now 2.81 Å away), and lies 1.0 Å off the site, and one Si atom has moved 1.1 Å away from the defect's site. At a charge of 0 the defect has the localised electron. 59% of its orbital is on one Nb. The Nb's 5 bonds to C, of 2.29 to 2.87 Å, change by between −0.22 and +0.57 Å. The Nb moves 0.45 Å relative to those neighbours. A bond breaks between one C and one Si, which part from 2.00 to 2.72 Å.", "At a charge of +2 the defect can capture an electron from the conduction-band bottom, which frees 1.72 eV. The atoms then move, by 0.6 amu^½ Å in mass-weighted distance, and give 0.27 eV to phonons, so the emission peaks at 1.45 eV. Of that relaxation, 0.09 eV is the correction for the cell's size, mostly for the ions' polarisation beyond it. The motion and its forces are only those within the cell. By the forces that set off that motion, the phonons' mean energy is 77 meV, and so the Huang–Rhys factor is 3.5. That makes the band 0.34 eV wide at half its height in the cold, and 0.36 eV at 300 K. The two states' parabolas cross 1.9 eV up, which is the classical barrier to capture without light. Any error in HSE06's gap passes into these energies. Stiff modes rule the phonons' mean energy, so the Huang–Rhys factor is a lower bound. This isn't the light of a transition within Nb's own d or f shells, which wasn't calculated. In our tests of an earlier version of this method in GaN, emission peaks were 0.15 to 0.9 eV too low, or 4 to 26% of its gap.", "Where Nb has a partly filled d or f shell, its levels are less sure, since r²SCAN misplaces such a shell. The spin isn't settled, since in the first supercell, with no unpaired electrons the charge of +3 lies only about 0.06 eV higher than with two.", "These numbers aren't settled, and are only for information. Counted from the valence-band top, the runs put the level (0/−1) at 2.93 eV.", "With the Fermi level at the valence-band top, the formation energy is 20.65 eV at a charge of −3. By these runs that charge is never stable, and in a larger cell the defect may not keep it.", "The supercell's shape and volume were held, and the strain around this Nb reaches its images, so the formation energies may be too high or too low.", "At a charge of +5 and +4, where it isn't stable, the last carriers may be the band's own, which only so small a cell holds near the defect. The size correction reaches 5.3 eV in the first supercell, so the energy at a charge of +5, +4 and +3 is less sure. The level (+3/+2) lies inside r²SCAN's own valence band, and would leave the gap if it moved with that edge to HSE06's. The charge 0 is stable by only 0.27 eV, which is within this method's error, so it may not be stable at all. HSE06 often makes so wide a gap too narrow, by a few tenths of an eV or, in the widest, by over 2 eV, so levels may lie further from one edge or both than is given, and one just inside the true gap may be missed. The edges' error also passes into the formation energies of charged states, and of those with a shallow or localised carrier.", "The chemical potentials rest on energies at 0 K in r²SCAN, by our DFT code, of the elements, the host and any competing phases, each relaxed within its symmetry and searched for lower magnetic states in small cells. Those phases were picked from lists of known and predicted crystals by earlier calculations and learned potentials' estimates, so one may have been missed. Unmeasured cells that seem to be only the host with a little of the guest weren't counted.", "The potentials depend on a compound of which our lists have no measured structure. If it isn't really so stable, the defect would usually cost less."], "on HSE06": ["Our DFT code then relaxed the perfect cell and twelve of the defect's structures in HSE06, on the same lattice. The perfect cell's atoms hardly moved. The valence-band top and the gap of 3.14 eV are HSE06's by our DFT code for the crystal's own cell, whose atoms were relaxed likewise, but on a k-mesh and with its symmetry kept. That hardly changed the gap.", "At each structure's end our DFT code searched for a lower electronic state, with the net spin free. The atoms were held in that search, so it can miss a state that is lower only once they have moved. For the states that count it found none more than 0.03 eV lower.", "With r²SCAN, VASP also relaxed the states that are stable or nearly so in a larger supercell, of 184 atoms whose images lie 13.0 Å apart, and corrected them likewise. That changed their energies by −0.15 eV at +4, −0.11 eV at +3, −0.01 eV at +2, +0.06 eV at +1, 0.00 eV at 0 and −0.07 eV at −1. HSE06 wasn't run in that cell, and its energies at those charges are given the same changes. A still larger cell might move a level by up to as much again, either way. Any other charge takes the change of the nearest one that was repeated without a trapped carrier. Where its own electron is spread and not trapped, that state takes the change of the one without it.", "As the Fermi level rises through the gap, the defect's charge goes from +3 to +2, then +1, then 0, then −1. (+3/+2) lies 0.26 eV above the valence-band top and 2.88 eV below the conduction-band bottom. (+2/+1) lies 1.32 eV above the valence-band top and 1.82 eV below the conduction-band bottom. (+1/0) lies 2.49 eV above the valence-band top and 0.65 eV below the conduction-band bottom. (0/−1) lies 2.64 eV above the valence-band top and 0.50 eV below the conduction-band bottom.", "Counting from the valence-band top, the study from r²SCAN's energies, in the same gap, has (+3/+2) at 0.40 eV; (+2/+1) at 1.42 eV; (+1/0) at 2.39 eV; (0/−1) unsettled at 2.93 eV. That study's energy at a charge of 0 isn't plain r²SCAN's, whose self-interaction tends to spread a carrier. The trapped electron's energy is taken from its orbital, as calculated in the same structure without that carrier.", "At a charge of +1, it has 3 C at 2.28 to 2.56 Å and 4 Si at 2.30 to 2.64 Å, where C had 4 Si at 1.89 Å, and lies 1.0 Å off the site, and one Si atom has moved 1.0 Å away from the defect's site. At a charge of +2, with one unpaired electron and 62% of the atoms' spin on one Nb, it has 3 C at 2.28 to 2.53 Å and 4 Si at 2.34 to 2.66 Å, where C had 4 Si at 1.89 Å, and lies 1.0 Å off the site, and one Si atom has moved 1.1 Å away from the defect's site. At a charge of 0, with one unpaired electron and 41% of the atoms' spin on one Nb, it has 4 Si at 2.25 to 2.66 Å and 3 C at 2.33 to 2.40 Å, where C had 4 Si at 1.89 Å, and lies 1.0 Å off the site. At a charge of +3, with two unpaired electrons and 57% of the atoms' spin on one Nb, it has 3 C at 2.23 to 2.45 Å and 3 Si at 2.35 to 2.42 Å, where C had 4 Si at 1.89 Å (of which 1 Si is now 2.81 Å away), and lies 1.0 Å off the site, and one Si atom has moved 1.1 Å away from the defect's site. At a charge of −1, it has 3 C at 2.25 to 2.57 Å and 4 Si at 2.30 to 2.63 Å, where C had 4 Si at 1.89 Å, and lies 1.0 Å off the site, and one Si atom has moved 1.1 Å away from the defect's site.", "The defect's own relaxation in HSE06 gained 0.02 eV at +5, 0.02 eV at +4, 0.01 eV at +3, 0.01 eV at +2, 0.01 eV at +1, 0.01 eV at 0, 0.02 eV at −1, 0.01 eV at −2 and 0.01 eV at −3. With self-interaction taken out, the study in r²SCAN traps an electron 0.75 eV from the conduction-band bottom, at a charge of 0. Methods can differ by half an eV or more on such a carrier, even on one structure.", "At a charge of +2 the defect can capture an electron from the conduction-band bottom, which frees 1.82 eV. The atoms then move, by 0.7 amu^½ Å in mass-weighted distance, and give 0.28 eV to phonons, so the emission peaks at 1.54 eV. Of that relaxation, 0.09 eV is the correction for the cell's size, mostly for the ions' polarisation beyond it. The motion and its forces are only those within the cell. By the forces that set off that motion, the phonons' mean energy is 81 meV, and so the Huang–Rhys factor is 3.5. That makes the band 0.36 eV wide at half its height in the cold, and 0.37 eV at 300 K. The two states' parabolas cross 2.1 eV up, which is the classical barrier to capture without light. Any error in HSE06's gap passes into these energies. Stiff modes rule the phonons' mean energy, so the Huang–Rhys factor is a lower bound. This isn't the light of a transition within Nb's own d or f shells, which wasn't calculated. This hybrid's light, as it's calculated here, wasn't checked against measurement.", "Where Nb has a partly filled d or f shell, its levels are less sure, since its starting structures and spins come from semilocal functionals, and a hybrid too can misplace such a shell. That near the valence-band top, and at so high a charge, (+3/+2) may not lie in the gap at all, given the error of the correction for the cell's size.", "The charge 0 is stable by only 0.07 eV, which is within this method's error, so it may not be stable at all. HSE06 often makes so wide a gap too narrow, by a few tenths of an eV or, in the widest, by over 2 eV, so levels may lie further from one edge or both than is given, and one just inside the true gap may be missed."], "on DD-RSH-CAM": ["Our DFT code then relaxed the perfect cell and twelve of the defect's structures in DD-RSH-CAM, on the same lattice. The perfect cell's atoms hardly moved. The valence-band top and the gap of 3.34 eV are DD-RSH-CAM's by our DFT code for the crystal's own cell, whose atoms were relaxed likewise, but on a k-mesh and with its symmetry kept. That hardly changed the gap. DD-RSH-CAM's share of exact exchange falls from 100% at short range to 15% at long range, which is the inverse of the crystal's electronic permittivity, and is half way between at 0.3 Å.", "At each structure's end our DFT code searched for a lower electronic state, with the net spin free. The atoms were held in that search, so it can miss a state that is lower only once they have moved. For the states that count it found none more than 0.03 eV lower.", "With r²SCAN, VASP also relaxed the states that are stable or nearly so in a larger supercell, of 184 atoms whose images lie 13.0 Å apart, and corrected them likewise. That changed their energies by −0.15 eV at +4, −0.11 eV at +3, −0.01 eV at +2, +0.06 eV at +1, 0.00 eV at 0 and −0.07 eV at −1. DD-RSH-CAM wasn't run in that cell, and its energies at those charges are given the same changes. A still larger cell might move a level by up to as much again, either way. Any other charge takes the change of the nearest one that was repeated without a trapped carrier. Where its own electron is spread and not trapped, that state takes the change of the one without it.", "As the Fermi level rises through the gap, the defect's charge goes from +3 to +2, then +1, then 0, then −1. (+3/+2) lies 0.41 eV above the valence-band top and 2.93 eV below the conduction-band bottom. (+2/+1) lies 1.43 eV above the valence-band top and 1.90 eV below the conduction-band bottom. (+1/0) lies 2.63 eV above the valence-band top and 0.70 eV below the conduction-band bottom. (0/−1) lies 2.75 eV above the valence-band top and 0.58 eV below the conduction-band bottom.", "Counting from the valence-band top, the study from r²SCAN's energies, in HSE06's gap of 3.1 eV, has (+3/+2) at 0.40 eV; (+2/+1) at 1.42 eV; (+1/0) at 2.39 eV; (0/−1) unsettled at 2.93 eV. That puts (+3/+2) 2.74 eV, (+2/+1) 1.72 eV and (+1/0) 0.75 eV below HSE06's conduction-band bottom. That study's energy at a charge of 0 isn't plain r²SCAN's, whose self-interaction tends to spread a carrier. The trapped electron's energy is taken from its orbital, as calculated in the same structure without that carrier.", "At a charge of +1, it has 3 C at 2.28 to 2.56 Å and 4 Si at 2.30 to 2.65 Å, where C had 4 Si at 1.89 Å, and lies 1.0 Å off the site, and one Si atom has moved 1.0 Å away from the defect's site. At a charge of +2, with one unpaired electron and 63% of the atoms' spin on one Nb, it has 3 C at 2.28 to 2.53 Å and 4 Si at 2.34 to 2.66 Å, where C had 4 Si at 1.89 Å, and lies 1.0 Å off the site, and one Si atom has moved 1.1 Å away from the defect's site. At a charge of 0, with one unpaired electron and 41% of the atoms' spin on one Nb, it has 4 Si at 2.25 to 2.67 Å and 3 C at 2.33 to 2.39 Å, where C had 4 Si at 1.89 Å, and lies 1.0 Å off the site. At a charge of +3, with two unpaired electrons and 57% of the atoms' spin on one Nb, it has 3 C at 2.23 to 2.45 Å and 3 Si at 2.35 to 2.41 Å, where C had 4 Si at 1.89 Å (of which 1 Si is now 2.81 Å away), and lies 1.0 Å off the site, and one Si atom has moved 1.1 Å away from the defect's site. At a charge of −1, it has 3 C at 2.25 to 2.57 Å and 4 Si at 2.30 to 2.63 Å, where C had 4 Si at 1.89 Å, and lies 1.0 Å off the site, and one Si atom has moved 1.1 Å away from the defect's site.", "The defect's own relaxation in DD-RSH-CAM gained 0.02 eV at +5, 0.03 eV at +4, 0.01 eV at +3, 0.01 eV at +2, 0.01 eV at +1, 0.01 eV at 0, 0.02 eV at −1, 0.01 eV at −2 and 0.01 eV at −3. With self-interaction taken out, the study in r²SCAN traps an electron 0.75 eV from the conduction-band bottom, at a charge of 0. Methods can differ by half an eV or more on such a carrier, even on one structure.", "At a charge of +2 the defect can capture an electron from the conduction-band bottom, which frees 1.90 eV. The atoms then move, by 0.6 amu^½ Å in mass-weighted distance, and give 0.28 eV to phonons, so the emission peaks at 1.62 eV. Of that relaxation, 0.09 eV is the correction for the cell's size, mostly for the ions' polarisation beyond it. The motion and its forces are only those within the cell. By the forces that set off that motion, the phonons' mean energy is 80 meV, and so the Huang–Rhys factor is 3.5. That makes the band 0.35 eV wide at half its height in the cold, and 0.37 eV at 300 K. The two states' parabolas cross 2.3 eV up, which is the classical barrier to capture without light. Any error in DD-RSH-CAM's gap passes into these energies. Stiff modes rule the phonons' mean energy, so the Huang–Rhys factor is a lower bound. This isn't the light of a transition within Nb's own d or f shells, which wasn't calculated. This hybrid's light, as it's calculated here, wasn't checked against measurement.", "Where Nb has a partly filled d or f shell, its levels are less sure, since its starting structures and spins come from semilocal functionals, and a hybrid too can misplace such a shell.", "The charge 0 is stable by only 0.06 eV, which is within this method's error, so it may not be stable at all."]}, "run_times": ["HSE06 single point, with a search for lower states, in our DFT code (96 atoms): 147 s on 8 vCPUs (AMD EPYC).", "HSE06 relaxation, with a search for lower states, in our DFT code, 5 runs (96 atoms): 65 to 814 s each on 8 vCPUs (AMD EPYC, Intel Xeon).", "HSE06 band edges of the host in our DFT code, 2 runs (8 atoms): 6 to 9 s each on 16 vCPUs (AMD EPYC).", "HSE06 relaxation of the host's own cell in our DFT code (8 atoms): 11 s on 8 vCPUs (AMD EPYC).", "HSE06 relaxation, with a search for lower states, in our DFT code, 8 runs (96 atoms): 13 to 22 s each on one H200.", "DD-RSH-CAM single point, with a search for lower states, in our DFT code (96 atoms): 237 s on 8 vCPUs (AMD EPYC).", "DD-RSH-CAM relaxation, with a search for lower states, in our DFT code, 5 runs (96 atoms): 75 to 1,581 s each on 8 vCPUs (AMD EPYC, Intel Xeon).", "DD-RSH-CAM band edges of the host in our DFT code, 2 runs (8 atoms): 7 to 9 s each on 16 vCPUs (AMD EPYC).", "DD-RSH-CAM relaxation of the host's own cell in our DFT code (8 atoms): 19 s on 8 vCPUs (AMD EPYC).", "DD-RSH-CAM relaxation, with a search for lower states, in our DFT code, 8 runs (96 atoms): 20 to 39 s each on one H200.", "HSE06 single point, with a search for lower states, in our DFT code (96 atoms): 11 s on one H200.", "DD-RSH-CAM single point, with a search for lower states, in our DFT code (96 atoms): 11 s on one H200.", "HSE06 single point of a reference in our DFT code, 2 runs (1 to 4 atoms): 13 to 16 s each on 8 vCPUs (AMD EPYC).", "r²SCAN single point, with a search for lower states, in our DFT code, 6 runs (96 atoms): 39 to 132 s each on 8 vCPUs (AMD EPYC, Intel Xeon).", "r²SCAN single point of a reference in our DFT code, 2 runs (1 to 4 atoms): 4 s each on 8 vCPUs (AMD EPYC).", "G₀W₀ of the host in our DFT code (8 atoms): 7 s on 16 vCPUs (AMD EPYC).", "G₀W₀ of a doped supercell in our DFT code (96 atoms): 60 s on 16 vCPUs (Intel Xeon)."]}